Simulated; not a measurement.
{"formula": "CaMg2Cu4", "space_group": "I4/mmm", "property": "plasma frequency and Fermi velocity", "method": {"name": "r²SCAN", "program": "The DFT code and BoltzTraP2 26.3.1", "known_error": "In our tests on 28 metals, its plasma frequencies missed the measured ones by 13% in the median and were mostly too high, most of all in the magnets Fe and FeSn, at 1.7 and 2.6 times the measured."}, "notes": ["BoltzTraP2 interpolated the bands from 2844 irreducible k-points. The sums over the Fermi surface are at 300 K, without spin–orbit coupling. The plasma frequency is Drude's, unscreened. All electrons are taken to have one mean free path λ, which isn't calculated. Correlations that make electrons heavier are left out."], "caution": "The crystal's structure or ground state is in some doubt; see the notes after the results.", "values": {"plasma_frequency_eV": 5.68, "rms_fermi_velocity_1e5_m_per_s": 7.55, "resistivity_times_mean_free_path_1e-16_ohm_m2": 12.6, "lowest_plasma_frequency_eV": 5.28, "highest_plasma_frequency_eV": 5.86, "resistivity_times_mean_free_path_along_best_axis_1e-16_ohm_m2": 11.8, "resistivity_times_mean_free_path_along_worst_axis_1e-16_ohm_m2": 14.5}, "structure": {"cell": {"a": 6.599, "c": 5.407}, "sites": [["Ca", "2a", 0, 0, 0], ["Mg", "4d", 0, 0.5, 0.25], ["Cu", "8h", 0.3159, 0.3159, 0]], "relaxed_in": "r²SCAN", "starting_structure": "a calculated one from the Alexandria database"}, "ground_state": {"method": "r²SCAN", "program": "dft", "energy_above_hull_meV_per_atom": 71, "magnetic_order": "none"}, "notes_on_the_results": {"notes": ["The plasma frequency is 5.86 eV in the ab plane and 5.28 along c, with a root mean square of 5.68. On their own k-mesh, these sums have 0.36 states per eV and atom at the Fermi level.", "The resistivity times λ is 11.8 × 10⁻¹⁶ Ω m² in the ab plane and 14.5 along c, with a harmonic mean of 12.6.", "The remaining notes are on the crystal's structure and ground state.", "Another structure of this formula, one from Alexandria in space group I4/mcm, lies 20 meV per atom below the crystal."]}, "run_times": {"this_property": ["r²SCAN single point with band energies, 2 runs (7 atoms, 360 k-points): 26 s (bands at 75 k-points) and 36 s (bands at 163 k-points) on 4 vCPUs (Intel Xeon).", "r²SCAN single point with band energies, 8 runs (7 atoms, 360 k-points): from 11 s (bands at 320 k-points) to 23 s (bands at 1,422 k-points) on 16 vCPUs, summing to 2.1 min.", "BoltzTraP2, band interpolation and Boltzmann transport, 5 runs (7 atoms, 5 bands): from 9 s (163 irreducible k-points) to 68 s (2,844 irreducible k-points) on 4 vCPUs (AMD EPYC), summing to 1.9 min.", "Together these used 45 vCPU-minutes."]}}